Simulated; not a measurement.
{"formula": "SrIrZn3", "space_group": "C2/m", "property": "orbital make-up of the electronic states", "method": {"name": "r²SCAN, with Löwdin's projections of the states", "program": "our DFT code", "known_error": "In our tests on 61 crystals, our DFT code and VASP agreed within 0.05 eV on a centre and 1 point on a share nine times in ten, but another choice of orbitals often changes a share by 10 to 60% of itself, and typically moves a centre by 0.1 eV, or by 0.3 for an early metal's d and 0.7 for a metal's p."}, "notes": ["Our DFT code projects the states on free atoms' orbitals, made orthogonal by Löwdin's method, and our own script averages over energy, so counts and shares are approximate.", "A shell's centre is the mean energy of the middle 80% of its filled states, over all its element's atoms, and its marks are the means around their 10% and 90% points. Its count includes its share of the bonds, so a formally empty shell has one too.", "In our tests against measurement (in arXiv:1505.05245 and arXiv:2007.11150), r²SCAN put the d states of Zn and Cd 1.6 to 3.2 eV too high.", "Energies are from the Fermi level, and states are counted down to −12 eV, or −17 for Zn 3d. A shell may have gaps between its marks, so its centre is a mean and needn't be a level. Weight in a distant band can pull a mark far out, and the centre too.", "Densities of states are of both spins, and are converged to about 5%, except beside narrow peaks and in dips. Those at the Fermi level are averaged over about 0.1 eV, so beside a steep edge they take in its tail.", "The empty d shell of Sr is projected on for the shares, and not for the counts.", "The d shell of Sr is wide enough to take in part of the neighbours' states, so its weight at the Fermi level can be too high.", "These states are calculated without spin–orbit coupling, which would split Ir 5d."], "caution": "Some of these results are doubtful; see the notes after them.", "values": {"filled_shells": {"Ir 5d": {"electrons_per_atom": 8.7, "centre_eV": -2.41, "lower_mark_eV": -4.7, "upper_mark_eV": -1.2}, "Zn 3d": {"electrons_per_atom": 10.0, "centre_eV": -7.47, "lower_mark_eV": -8.0, "upper_mark_eV": -7.0}}, "states_at_the_fermi_level_per_eV_per_atom": 0.49, "mean_states_per_eV_per_atom_in_ranges_from_the_fermi_level": {"−1.5 to 0 eV": 0.4, "−0.3 to 0 eV": 0.41, "0 to 0.3 eV": 0.48, "0 to 1.5 eV": 0.42}, "shares_at_the_fermi_level_percent": {"Sr 4d": 28, "Ir 5d": 19, "Zn 3d": 2, "the rest": 51}, "states_at_the_fermi_level_per_eV_per_atom_of_its_element": {"Sr 4d": 0.67, "Ir 5d": 0.48, "Zn 3d": 0.013}}, "structure": {"cell": {"a": 15.506, "b": 4.295, "c": 5.962, "beta": 98.32}, "sites": [["Sr", "4i", 0.3492, 0, 0.1349], ["Ir", "4i", 0.1368, 0, 0.285], ["Zn", "2a", 0, 0, 0], ["Zn", "2c", 0, 0, 0.5], ["Zn", "4i", 0.2718, 0, 0.6056], ["Zn", "4i", 0.4424, 0, 0.6647]], "relaxed_in": "r²SCAN", "starting_structure": "a calculated one from the Alexandria database"}, "ground_state": {"method": "r²SCAN", "program": "our DFT code", "energy_above_hull_meV_per_atom": 25, "magnetic_order": "none"}, "notes_on_the_results": {"notes": ["Within 1.5 eV of the Fermi level the density of states, per eV and atom and averaged over about 0.1 eV, is highest (0.60) at the lower end of that range. Within 1.5 eV of the Fermi level it is lowest (0.33) at +1.30 eV.", "The rest of the states lies in shells that aren't named, such as most elements' outer s, or in no orbital, as between the atoms. At the Fermi level it is so large that the named shells are a poor description. Most metals' empty p shells aren't projected on, so their neighbours' counts and shares take in part of that weight.", "The remaining notes are on the crystal's structure and ground state.", "The crystal lies 25 meV per atom above another structure of this formula, one from OQMD in space group P4/nmm."]}, "run_times": {"this_property": ["Our DFT code, r²SCAN single point with density of states, 2 runs (10 atoms, 486 k-points, 2,816-point k-mesh for the density of states): 69 s to 1.9 min each on 16 vCPUs (Intel Xeon).", "Of these, the runs added for the analysis of the shells (methods run: r²SCAN) used 18 vCPU-minutes.", "Of these, the runs added for the analysis of the Fermi level (methods run: r²SCAN) used 31 vCPU-minutes.", "A calculation may also rest on runs that weren't added for it."]}}